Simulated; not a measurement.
{"formula": "Sr6S5", "space_group": "C2/m", "property": "band gap", "method": {"name": "HSE06, without phonons or spin–orbit coupling, but for the values that name the coupling", "program": "dft"}, "notes": ["HSE06's band edges were sought on its k-mesh, at points where the ground state's bands lie at or near their edges, and where its own levels pointed to a narrower gap. So a place that symmetry doesn't fix is usually taken from those bands, and is only rough.", "Coordinates of k are in the reciprocal axes of the conventional cell."], "values": {"band_gap_eV": 0.71, "gap_type": "indirect", "valence_top_at": "near k = (0.47, 0, 0.2)", "conduction_bottom_at": "zone-boundary point k = (0.5, 0.5, −0.5)", "least_direct_gap_eV": 0.78, "least_direct_gap_at": "zone-boundary point k = (0, 1, 0)", "band_gap_with_spin_orbit_eV": 0.71}, "structure": {"cell": {"a": 7.37, "b": 12.763, "c": 7.371, "beta": 109.49}, "sites": [["Sr", "4i", 0.25, 0, 0.7506], ["Sr", "8j", 0.2502, 0.1667, 0.2505], ["S", "2a", 0, 0, 0], ["S", "4g", 0, 0.3325, 0], ["S", "4h", 0, 0.1665, 0.5]], "relaxed_in": "r²SCAN+rVV10", "starting_structure": "a calculated one from the Alexandria database"}, "ground_state": {"method": "r²SCAN+rVV10", "program": "dft", "energy_above_hull_meV_per_atom": 41, "band_gap_eV": 0.34, "magnetic_order": "none"}, "notes_on_the_results": {"notes": ["Spin–orbit coupling doesn't change the gap in r²SCAN on this structure, and so is taken not to change HSE06's."], "on_the_method": {"known_error": "In our tests on 27 semiconductors to which it gave under 1 eV, HSE06 missed the measured gap by 0.2 eV on average."}}, "run_times": {"this_property": ["HSE06 single point with band energies (11 atoms, 60 k-points, bands at 5 k-points): 2.1 min on 16 vCPUs (Intel Xeon).", "r²SCAN single point, 2 runs (11 atoms): 5 s (3×3×3 k-mesh) and 14 s (5×5×5 k-mesh) on 4 vCPUs (Intel Xeon).", "r²SCAN single point with band energies, 2 runs (11 atoms, 84 k-points): 8 s (bands at 53 k-points) and 22 s (bands at 131 k-points) on 16 vCPUs (Intel Xeon).", "r²SCAN single point with band energies (11 atoms, 84 k-points, bands at 10 k-points): 13 s on 4 vCPUs (Intel Xeon).", "r²SCAN+SOC single point with band energies (11 atoms, 60 k-points, with a search for the band edges): 3.6 min on 16 vCPUs (AMD EPYC).", "Together these used 1.7 vCPU-hours.", "Of these, the runs added for a study of the band edges with spin–orbit coupling used 68 vCPU-minutes."]}}